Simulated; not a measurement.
{"formula": "Mg3Au2Ga", "space_group": "Immm", "property": "relaxed structure and formation energy", "method": {"name": "r²SCAN", "program": "our DFT code", "known_error": "On alloys and other crystals with few anions or none in our tests, it missed measured formation enthalpies by 0.05 eV per atom and volumes by 1.5% on average. Its competing phases and elements may have used any of our builds. Put on one zero, their energies agreed within 0.13 meV per atom in nine of ten, but about one magnetic run in fifty ended in another state."}, "notes": ["A learned potential took the relaxation's first steps, and DFT finished it. No distortion of lower symmetry was looked for, except any that an order of spins or orbitals brings, so the crystal may be unstable against one.", "The values with spin–orbit coupling rest on a further run, with no atom moved. All the others leave it out. In our tests on six compounds, our DFT code and VASP differed by 0.01 eV per atom on average in the coupling's effect on the formation energy.", "The hull is built from a list of measured and predicted phases of these elements, in the same method. Most of those were relaxed by a learned potential and then loosely by DFT, which in a few left the potential's cell as it was.", "In our tests the cohesive energies of 22 transition metals missed by 0.4 eV per atom on average, and a compound carries its elements' errors in proportion.", "The states at the Fermi level are averaged over about 0.1 eV.", "A label such as Mg1 counts that element's sites, in the structure's order.", "The formation energy is relative to hcp Mg, fcc Au and α-Ga."], "structure": {"cell": {"a": 3.988, "b": 3.969, "c": 14.404}, "sites": [["Mg", "2a", 0, 0, 0], ["Mg", "4j", 0.5, 0, 0.3196], ["Au", "4j", 0.5, 0, 0.1311], ["Ga", "2c", 0.5, 0.5, 0]], "relaxed_in": "r²SCAN", "before_relaxation": {"source": "a calculated one from the Alexandria database", "space_group": "Immm", "cell": {"a": 4.008, "b": 4.034, "c": 14.535}, "sites": [["Mg", "2a", 0, 0, 0], ["Mg", "4j", 0.5, 0, 0.3202], ["Au", "4j", 0.5, 0, 0.1324], ["Ga", "2c", 0.5, 0.5, 0]]}}, "values": {"formation_energy_eV_per_atom": -0.428, "energy_above_hull_meV_per_atom": 52, "cohesive_energy_eV_per_atom": 2.9, "band_gap_eV": 0.0, "states_at_fermi_level_per_eV_per_atom": 0.3, "unenhanced_sommerfeld_coefficient_mJ_per_K2_per_mol_of_atoms": 0.7, "density_g_per_cm3": 7.82, "volume_Å3_per_atom": 19.0, "magnetic_order": "none", "formation_energy_with_spin_orbit_eV_per_atom": -0.439, "band_gap_with_spin_orbit_eV": 0.0, "states_at_fermi_level_with_spin_orbit_per_eV_per_atom": 0.32, "dimensions_of_bonding": 3, "is_polar": false, "nearest_neighbours_Å": {"Mg–Au": 2.72, "Au–Ga": 2.74}, "neighbours": {"Mg1": "4 Au at 2.75 Å, 4 Ga at 2.81 Å and 4 Mg at 3.27 Å [distorted cuboctahedron]", "Mg2": "5 Au (1 at 2.72 and 4 at 2.90 Å), 6 Mg (2 at 3.27 and 4 at 3.45 Å) and 2 Ga at 3.28 Å", "Au": "7 Mg (1 at 2.72, 2 at 2.75 and 4 at 2.90 Å) and 2 Ga at 2.74 Å", "Ga": "4 Au at 2.74 Å and 8 Mg (4 at 2.81 and 4 at 3.28 Å) [distorted cuboctahedron]"}, "shortest_distances_of_other_pairs_Å": {"Au–Au": 3.78, "Ga–Ga": 3.97}, "lowest_mixture_of_other_formulas": [{"formula": "Mg5Au3", "space_group": "I4/mcm", "share_of_atoms": 0.571, "formation_energy_eV_per_atom": -0.542, "structure_is_from": "Alexandria"}, {"formula": "MgAuGa", "space_group": "P-62m", "share_of_atoms": 0.357, "formation_energy_eV_per_atom": -0.447, "structure_is_from": "the Materials Project"}, {"formula": "MgGa2", "space_group": "P6_3/mmc", "share_of_atoms": 0.071, "formation_energy_eV_per_atom": -0.149, "structure_is_from": "the Materials Project"}], "energy_above_that_mixture_meV_per_atom": 52}, "notes_on_the_results": {"notes": ["Another structure of this formula, one from Alexandria in space group P4/mmm, lies 19 meV per atom below the crystal. That structure has a formation energy of −0.447 eV per atom and 17.8 Å³ per atom, and is listed with 6 atoms in its primitive cell. On its own mesh of k-points, that structure's gap is zero in r²SCAN.", "No lower state came from starting with parallel spins."]}, "run_times": {"relaxation_and_ground_state": ["The learned potential PET-MAD, first guess at the structure, which DFT may not use (6 atoms): 18 s on 4 vCPUs (AMD EPYC).", "Our DFT code, r²SCAN single point, 5 runs (6 atoms): from 7 s (320 k-points, light settings) to 18 s (800 k-points) on 4 vCPUs (Intel Xeon), summing to 59 s.", "Our DFT code, r²SCAN relaxation (6 atoms, 336 k-points, 10 steps): 31 s on 4 vCPUs (Intel Xeon).", "Our DFT code, r²SCAN relaxation (6 atoms, 800 k-points, 13 steps): 11 s on 16 vCPUs (AMD EPYC).", "Our DFT code, r²SCAN single point with band energies (6 atoms, 392 k-points, bands at 296 k-points): 12 s on 16 vCPUs (Intel Xeon).", "Our DFT code, r²SCAN single point with density of states (6 atoms, 243 k-points, 1,944-point k-mesh for the density of states): 26 s on 4 vCPUs (Intel Xeon).", "Our DFT code, r²SCAN+SOC single point with density of states (6 atoms, 243 k-points, 1,944-point k-mesh for the density of states): 13 s on 16 vCPUs (AMD EPYC).", "Together these used 19 vCPU-minutes."]}}